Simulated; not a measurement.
{"title": "The residual resistivity of WC (WC type) with Mo on sites of W, 2.9 for each 100 of all its sites, which is 6% of its W sites: a null result", "composition, at.%": {"W": 47.1, "C": 50.0, "Mo": 2.9}, "the perfect crystal": "WC (WC type), P-6m2 (187)", "series": ["The residual resistivity of WC (WC type) with Mo on sites of W", "The residual resistivity of WC (WC type) with defects, about 3 for each 100 of all the crystal's sites", "The residual resistivity of carbides with Mo on sites of the other element, about 3 for each 100 of all the crystal's sites"], "method": "The Kubo–Greenwood formula, summed by our own script on the levels and velocities of plane-wave PAW DFT in VASP 6.6.1, in r²SCAN, PBEsol and LDA, all on structures that PBEsol relaxed at 520 eV on 2×2×2 k-points. Each method has one self-consistent run on each cell, on 8 other inequivalent k-points, at 400 eV, with a Gaussian smearing of 0.1 eV and the PBE PAW datasets C, Mo and W. The runs have no spin, and no moments were tried. A periodic cell conducts perfectly by itself, so each one's conductivity, as a mean over directions, was summed with an added scattering rate η of 0.1 to 0.5 eV (a Lorentzian's half width), and fitted to 1/(ρ + aη) + cη. The result is the cells' mean ρ, and the extrapolation is our own. The atoms are at rest, so it leaves out phonons, as well as grain boundaries, surfaces, spin–orbit coupling and localisation beyond the cell.", "structures found by": "Three supercells of different shapes each had 102 W and 102 C sites. In each, 6 random W atoms were replaced by Mo. Each cell was shaken and relaxed on the learned potential PET-MAD, and PBEsol then relaxed its atoms and its cell. The disorder is frozen in, and wasn't annealed. We didn't calculate whether the crystal would hold so much, or would hold it in this form, so a real film may instead have other defects, clusters or a second phase.", "our tests": "We compared about 680 of our results with about 3 defects for each 100 sites, in PBEsol, with the dilute limit by another method and program, which they needn't match exactly. In hosts with ample carriers, about 530 defects with no spin gave a median of 0.99 times that limit, with four fifths between 0.78 and 1.22 times, and all between 0.3 and 2.5. Another 70 weak scatterers, whose limit is under 5 µΩ·cm, gave 0.8 to 2.3 times, and 34 that were run with spin 0.2 to 1.9. In semimetals and other hosts with few carriers, 46 gave 0.1 to 3.3 times. That leaves out the cases that we call unresolved and ten whose guests lay in another place, and no larger amount was compared. The functionals share these errors, so their spread is no bound on them.", "lab check": "This method narrowly passed its lab check on crystals. r²SCAN (or PBEsol, for three with moments) was off by a factor of 1.32 on average, where our limit for passing is 1.35, against the measured residual resistivities of 21 crystals with 2 to 26% of vacancies or solutes. It gave 0.6 to 1.3 times the measured value, but 3.5 times for one nitride whose perfect crystal is unstable. It put in the right order all ten pairs that differ only in amount, and whose measured values differ by over 20%. None had interstitials or exchanged atoms, and none was of NiAl, TiN, Ru, Mo, Rh or Ir.", "results": {"r²SCAN": {"the residual resistivity, in µΩ·cm": null, "what the fit gave, which isn't to be taken as the resistivity, µΩ·cm": 2.3, "the same for the perfect crystal, which should give zero, µΩ·cm": 1.4, "states at the Fermi level, per eV and atom": 0.14, "the perfect crystal's states there": 0.12}, "PBEsol": {"the residual resistivity, in µΩ·cm": null, "what the fit gave, which isn't to be taken as the resistivity, µΩ·cm": 2.1, "the same for the perfect crystal, which should give zero, µΩ·cm": 1.1, "states at the Fermi level, per eV and atom": 0.15, "the perfect crystal's states there": 0.15}, "LDA": {"the residual resistivity, in µΩ·cm": null, "what the fit gave, which isn't to be taken as the resistivity, µΩ·cm": 1.8, "the same for the perfect crystal, which should give zero, µΩ·cm": 0.9, "states at the Fermi level, per eV and atom": 0.16, "the perfect crystal's states there": 0.16}}, "each element's rough share of the states at the Fermi level within the atoms' spheres, in r²SCAN, %": {"W": 82, "C": 13, "Mo": 6}, "the relaxed cells, in PBEsol": {"density, g/cm³": 15.4, "the perfect crystal's density, g/cm³": 15.8, "swelling over the perfect crystal with as many sites, % by volume (unsure by 0.5 points or more)": -0.1, "the largest principal strain of any cell against the perfect crystal, at equal volumes, % (unsure by up to 2 points)": 0.1, "rms move of the atoms from their sites, Å": 0.0, "shortest and typical distance from an atom of the first element to the nearest of the second, Å": {"Mo–Mo": [4.05, 5.17], "Mo–W": [2.82, 2.82], "Mo–C": [2.19, 2.19], "W–W": [2.82, 2.83], "W–C": [2.18, 2.19], "C–C": [2.82, 2.82]}}, "the first cell": {"vectors, Å": [[8.691, 0.001, -8.479], [5.795, 10.035, 5.653], [7.242, -7.525, 8.479]], "atoms, Å": [["C", 15.93, -5.85, 1.42], ["C", 14.49, -3.35, -1.41], ["C", 4.35, -0.83, 4.24], ["C", 10.14, -5.86, 7.06], ["C", 2.9, 1.67, 1.41], ["C", 11.59, 1.67, -4.24], ["C", 8.69, -3.34, 4.24], ["C", 8.69, -3.34, 7.06], ["C", 17.38, -3.34, 1.41], ["C", 7.24, -0.84, 1.41], ["C", 7.24, -0.84, 4.24], ["C", 7.24, -0.84, 7.07], ["C", 13.03, -5.86, 4.24], ["C", 5.79, 1.67, -1.41], ["C", 5.79, 1.67, 1.41], ["C", 5.79, 1.67, 4.24], ["C", 14.49, 1.67, -1.41], ["C", 4.34, 4.18, 1.41], ["C", 4.35, 4.18, 4.24], ["C", 18.83, -0.84, 4.24], ["C", 11.59, -3.34, 1.41], ["C", 11.59, -3.34, 4.24], ["C", 11.59, -3.34, 7.07], ["C", 10.14, -0.84, -1.41], ["C", 10.14, -0.84, 1.41], ["C", 10.14, -0.83, 4.24], ["C", 10.14, -0.84, 7.07], ["C", 10.13, -0.84, 9.89], ["C", 8.7, 1.67, -4.24], ["C", 8.7, 1.67, -1.41], ["C", 8.69, 1.67, 1.41], ["C", 8.69, 1.67, 4.24], ["C", 8.69, 1.67, 7.07], ["C", 17.38, 1.67, 1.42], ["C", 7.24, 4.19, -1.41], ["C", 7.24, 4.18, 1.41], ["C", 7.24, 4.18, 4.24], ["C", 7.24, 4.18, 7.07], ["C", 13.04, -0.84, 9.89], ["C", 5.8, 6.69, 4.24], ["C", 14.48, 6.69, -1.41], ["C", 14.48, -3.34, 1.41], ["C", 14.48, -3.34, 4.24], ["C", 13.04, -0.83, -1.41], ["C", 13.04, -0.84, 1.41], ["C", 13.04, -0.84, 4.24], ["C", 13.04, -0.84, 7.07], ["C", 11.59, 1.67, -1.42], ["C", 11.59, 1.67, 1.41], ["C", 11.59, 1.67, 4.24], ["C", 11.59, 1.67, 7.07], ["C", 11.59, 1.68, 9.89], ["C", 20.28, 1.68, 4.24], ["C", 10.14, 4.18, -4.24], ["C", 10.14, 4.18, -1.41], ["C", 10.14, 4.18, 1.41], ["C", 10.14, 4.18, 4.24], ["C", 10.14, 4.18, 7.07], ["C", 10.14, 4.18, 9.9], ["C", 15.93, -0.84, 7.07], ["C", 8.69, 6.69, 1.41], ["C", 8.69, 6.69, 4.24], ["C", 8.69, 6.69, 7.07], ["C", 11.58, -3.35, -4.24], ["C", 7.24, 9.2, 4.24], ["C", 1.45, -0.84, 1.41], ["C", 15.93, -0.83, 1.41], ["C", 15.93, -0.84, 4.24], ["C", 14.49, 1.67, 1.41], ["C", 14.49, 1.67, 4.24], ["C", 14.49, 1.67, 7.07], ["C", 14.49, 1.67, 9.89], ["C", 13.04, 4.18, -1.41], ["C", 13.03, 4.18, 1.41], ["C", 13.03, 4.18, 4.24], ["C", 13.04, 4.18, 7.06], ["C", 13.04, 4.18, 9.9], ["C", 7.24, -5.86, 7.06], ["C", 11.59, 6.69, -1.41], ["C", 11.59, 6.69, 1.41], ["C", 11.59, 6.69, 4.24], ["C", 5.79, -3.34, 1.42], ["C", 5.8, -3.35, 4.24], ["C", 10.14, 9.2, 1.41], ["C", 4.35, -0.84, -1.41], ["C", 4.34, -0.84, 1.41], ["C", 17.38, 1.68, 4.24], ["C", 17.38, 1.67, 7.07], ["C", 15.94, 4.18, 1.42], ["C", 15.93, 4.18, 4.24], ["C", 15.93, 4.18, 7.07], ["C", 10.14, -5.85, 4.24], ["C", 14.49, 6.7, 1.41], ["C", 8.69, -3.34, -1.41], ["C", 8.69, -3.35, 1.41], ["C", 13.04, 9.2, -1.42], ["C", 7.24, -0.84, -4.24], ["C", 7.24, -0.84, -1.41], ["C", 18.84, 4.18, 4.24], ["C", 13.04, -5.85, 1.42], ["C", 11.58, -3.34, -1.41], ["C", 10.14, -0.84, -4.24], ["Mo", 8.69, -5.02, 8.48], ["Mo", 11.59, -5.02, 0.0], ["Mo", 7.24, 2.51, -2.83], ["Mo", 13.04, -2.51, -2.83], ["Mo", 11.59, 0.0, 11.31], ["Mo", 14.49, 5.02, 2.83], ["W", 15.93, -7.52, 0.0], ["W", 5.8, -5.01, 5.65], ["W", 4.35, -2.51, 2.83], ["W", 8.69, 10.03, 2.83], ["W", 2.9, 0.0, 0.0], ["W", 2.9, 0.0, 2.83], ["W", 8.69, -5.02, 2.83], ["W", 8.69, -5.02, 5.66], ["W", 7.24, -2.51, 0.0], ["W", 7.24, -2.51, 2.83], ["W", 7.24, -2.51, 5.65], ["W", 11.59, 10.03, 0.0], ["W", 5.79, 0.0, -2.83], ["W", 5.79, 0.0, 0.0], ["W", 5.79, 0.0, 2.83], ["W", 5.79, 0.0, 5.65], ["W", 4.34, 2.51, 0.0], ["W", 4.35, 2.51, 2.83], ["W", 18.83, -2.5, 2.83], ["W", 11.59, -5.02, 2.82], ["W", 11.59, -5.02, 5.65], ["W", 10.14, -2.51, -2.83], ["W", 10.14, -2.51, 0.0], ["W", 10.14, -2.51, 2.83], ["W", 10.14, -2.51, 5.65], ["W", 10.14, -2.51, 8.48], ["W", 8.69, 0.0, -5.65], ["W", 8.69, 0.0, -2.83], ["W", 8.69, 0.0, 0.0], ["W", 8.69, 0.0, 2.83], ["W", 8.69, 0.0, 5.65], ["W", 8.69, 0.0, 8.48], ["W", 7.24, 2.51, 0.0], ["W", 7.24, 2.51, 2.82], ["W", 7.24, 2.51, 5.65], ["W", 13.03, -2.51, 8.48], ["W", 5.8, 5.02, 2.83], ["W", 5.79, 5.02, 5.65], ["W", 14.48, -5.02, 0.0], ["W", 14.48, -5.02, 2.83], ["W", 13.03, -2.51, 0.0], ["W", 13.04, -2.51, 2.82], ["W", 13.04, -2.51, 5.65], ["W", 11.59, 0.0, -2.83], ["W", 11.59, 0.0, 0.0], ["W", 11.59, 0.0, 2.83], ["W", 11.59, 0.0, 5.65], ["W", 11.59, 0.0, 8.48], ["W", 10.14, 2.51, -5.66], ["W", 10.14, 2.51, -2.83], ["W", 10.14, 2.51, 0.0], ["W", 10.14, 2.51, 2.83], ["W", 10.14, 2.51, 5.65], ["W", 10.14, 2.51, 8.48], ["W", 15.93, -2.51, 5.65], ["W", 8.69, 5.02, 0.0], ["W", 8.69, 5.02, 2.83], ["W", 8.69, 5.02, 5.65], ["W", 8.69, 5.02, 8.48], ["W", 7.24, 7.52, 2.83], ["W", 7.24, 7.53, 5.65], ["W", 15.94, -2.51, 0.0], ["W", 15.93, -2.51, 2.83], ["W", 14.49, 0.0, 0.0], ["W", 14.49, 0.0, 2.83], ["W", 14.49, 0.0, 5.65], ["W", 14.49, 0.0, 8.48], ["W", 13.04, 2.51, -2.83], ["W", 13.04, 2.51, 0.0], ["W", 13.04, 2.51, 2.83], ["W", 13.04, 2.51, 5.65], ["W", 13.04, 2.51, 8.48], ["W", 13.03, 2.51, 11.31], ["W", 11.59, 5.02, -2.83], ["W", 11.59, 5.02, 0.0], ["W", 11.59, 5.02, 2.83], ["W", 11.59, 5.02, 5.65], ["W", 11.59, 5.02, 8.48], ["W", 10.14, 7.53, 0.0], ["W", 10.14, 7.53, 2.83], ["W", 10.14, 7.53, 5.65], ["W", 17.38, 0.0, 2.83], ["W", 17.38, 0.0, 5.65], ["W", 15.93, 2.51, 0.0], ["W", 15.94, 2.51, 2.83], ["W", 15.93, 2.51, 5.65], ["W", 15.93, 2.51, 8.48], ["W", 14.49, 5.02, 0.0], ["W", 14.49, 5.02, 5.65], ["W", 13.04, 7.53, -2.83], ["W", 13.04, 7.53, 0.0], ["W", 13.04, 7.53, 2.83], ["W", 18.83, 2.51, 2.83], ["W", 18.83, 2.51, 5.65], ["W", 17.38, 5.02, 2.83], ["W", 15.93, 7.53, 0.0]]}, "notes_on_the_results": {"doubts": ["This method couldn't resolve the resistivity, so none is given. The perfect crystal should give zero, but on average over the functionals it gives over half as much as these cells, as the fit can take low transitions between a crystal's own bands for scattering."]}, "run_times": ["relaxations with the learned potential PET-MAD, and not DFT, 4 runs (204 atoms): 20 to 23 s each on 4 vCPUs (Intel Xeon).", "PBEsol relaxation, in VASP, 4 runs (204 atoms): 557 to 1,074 s each on 32 vCPUs (AMD EPYC, Intel Xeon).", "r²SCAN single point with optical matrix elements, in VASP, 6 runs (204 atoms): 810 to 2,017 s each on 32 vCPUs (AMD EPYC, Intel Xeon).", "PBEsol single point with optical matrix elements, in VASP, 6 runs (204 atoms): 630 to 1,366 s each on 32 vCPUs (AMD EPYC, Intel Xeon).", "LDA single point with optical matrix elements, in VASP, 6 runs (204 atoms): 912 to 1,249 s each on 32 vCPUs (AMD EPYC, Intel Xeon)."]}